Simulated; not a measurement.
{"formula": "Ti3Te4", "space_group": "C2/m", "property": "phonon spectrum", "method": {"name": "harmonic phonons by finite displacements in r²SCAN", "program": "The DFT code for the forces and phonopy 4.13 for the interpolation, with our own scripts for the force constants and sums", "known_error": "Our tests against measurement had no spectrum whose electrons changed their state."}, "notes": ["Wavevectors q are in the reciprocal axes of the conventional cell.", "The values leave out spin–orbit coupling.", "The remaining notes are on the crystal's structure and ground state.", "A crystal with this formula and space group has been made, but this one began from another, predicted structure, and needn't have the same arrangement of atoms.", "r²SCAN can give a metal moments that are too large, or that the real one lacks, and can choose the wrong order."], "caution": "Some of these results are doubtful; see the notes after them.", "values": {"has_imaginary_modes": null, "highest_frequency_cm-1": null, "mean_frequency_cm-1": null, "zero_point_energy_meV_per_atom": null, "vibrational_entropy_J_per_K_mol_atoms": null, "isochoric_heat_capacity_J_per_K_mol_atoms": null}, "structure": {"cell": {"a": 14.707, "b": 3.875, "c": 7.056, "beta": 119.29}, "sites": [["Ti", "2a", 0, 0, 0], ["Ti", "4i", 0.2496, 0, 0.2021], ["Te", "4i", 0.1099, 0, 0.7684], ["Te", "4i", 0.3639, 0, 0.6956]], "relaxed_in": "r²SCAN", "starting_structure": "a calculated one from the Alexandria database"}, "ground_state": {"method": "r²SCAN", "program": "dft", "energy_above_hull_meV_per_atom": 0, "magnetic_order": "ferrimagnetic", "kind_of_order_is_decided_in_this_method": false}, "notes_on_the_results": {"notes": ["The spectrum isn't settled, since shifts of the atoms by about 0.003 Å changed the energy or the moments by more than harmonic forces allow.", "So the following numbers, which the forces give all the same, don't count as values. They may be far off, and show neither that the crystal is stable nor that it would distort. They were found by frozen waves at 14 distinct wavevectors, interpolated by phonopy from a superlattice that is at least 15 Å across. The lowest mode is 260i cm⁻¹ at q = (1/2, 1/2, 1/2).", "At Γ the optical modes are at 47i, 83, 86, 88, 97, 109, 125, 130, 140, 193, 196, 197, 204, 209, 223, 234, 240 and 263 cm⁻¹. The whole spectrum's top is 266 cm⁻¹.", "On the zone's boundary, where a wave doubles the cell, the lowest mode at each point is 260i cm⁻¹ at q = (1/2, 1/2, 1/2), 229i cm⁻¹ at q = (1/2, 1/2, 0), 80i cm⁻¹ at q = (1, 0, 1/2), 80i cm⁻¹ at q = (0, 0, 1/2) and 61 cm⁻¹ at q = (1, 0, 0).", "With every imaginary mode, which is 3.2% of all, taken as a real one of the same size, the sums over the zone give a mean frequency of 145 cm⁻¹, a zero-point energy of 27.0 meV per atom, and at 298 K an entropy of 37.5 and a heat capacity of 23.8 J/(K·mol of atoms).", "The remaining notes are on the crystal's structure and ground state.", "The crystal's relaxation moved far from the starting structure.", "The magnetic order is undecided, since the lowest states are too close to rank with confidence."]}, "run_times": {"this_property": ["r²SCAN single point, 135 runs (spin-polarised): from 58 s (7 atoms, 512 k-points) to 31 min (28 atoms, 128 k-points) on 16 vCPUs, summing to 27 h.", "phonopy, phonon spectrum and thermal properties from given force constants (7 atoms): 2 s on 4 vCPUs (AMD EPYC).", "Together these used 425 vCPU-hours."]}}